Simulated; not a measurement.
{"formula": "K4BiF", "space_group": "Cmcm", "property": "effective masses", "method": {"name": "r²SCAN+rVV10 without spin–orbit coupling or phonons, as the bare bands' conductivity masses, averaged over each edge's carriers at 300 K", "program": "The DFT code and BoltzTraP2 26.3.1"}, "notes": ["A carrier's mass is the harmonic mean over directions.", "The distance to the next band is the least at one k-point, among the states within 0.1 eV of the edge.", "Spin–orbit coupling on its heavy atoms can change the masses markedly.", "Coordinates of k are in the reciprocal axes of the conventional cell.", "The remaining notes are on the crystal's structure and ground state.", "The ground state's two gaps alone don't show whether spin–orbit coupling has inverted the bands.", "Without spin–orbit coupling, the gap in r²SCAN+rVV10 of a compound of Pb, Bi or Po can be far wider than the real one, as it is in PbTe and Bi₂Te₃.", "With spin–orbit coupling a gap in r²SCAN+rVV10 is usually too narrow, unless the bands are inverted, so it needn't be nearer the real one than the gap without."], "caution": "Some of these results are doubtful; see the notes after them.", "structure": {"cell": {"a": 5.78, "b": 18.428, "c": 7.475}, "sites": [["K", "4a", 0, 0, 0], ["K", "4c", 0, 0.4239, 0.25], ["K", "8f", 0, 0.1893, 0.5017], ["Bi", "4c", 0, 0.6259, 0.25], ["F", "4c", 0, 0.9058, 0.25]], "relaxed_in": "r²SCAN+rVV10", "starting_structure": "a calculated one from the Alexandria database"}, "values": {"electron_mass_mₑ": 0.17, "electron_masses_by_direction_mₑ": {"along c": 0.17, "along b": 0.17, "along a": 0.18}, "electron_density_of_states_mass_mₑ": 0.16, "effective_density_of_conduction_states_at_300_K_per_cm3": 1.6e+18, "conduction_bottom_at": "Γ", "distance_to_the_next_conduction_band_eV": 0.95, "hole_mass_mₑ": 1.2, "hole_masses_by_direction_mₑ": {"along a": 0.44, "along c": 6.0, "along b": 6.1}, "hole_density_of_states_mass_mₑ": 2.0, "effective_density_of_valence_states_at_300_K_per_cm3": 7.2e+19, "valence_top_at": "zone-boundary point k = (0, 1, 0)", "distance_to_the_next_valence_band_eV": 0.02}, "ground_state": {"method": "r²SCAN+rVV10", "program": "dft", "energy_above_hull_meV_per_atom": 11, "magnetic_order": "none"}, "notes_on_the_results": {"notes": ["Spin–orbit coupling may invert these bands, which would make these masses false.", "With spin–orbit coupling the valence top is at Γ, so the holes' masses may differ from these."], "on_the_method": {"known_error": "Spin–orbit coupling takes much of this crystal's gap, so these masses can be far off, which our tests don't cover."}}, "run_times": {"this_property": ["r²SCAN+rVV10 single point with band energies, 6 runs (12 atoms, 72 k-points): from 8 s (bands at 34 k-points) to 34 s (bands at 320 k-points) on 16 vCPUs, summing to 98 s.", "BoltzTraP2, band interpolation and Boltzmann transport (12 atoms, 5 bands, 551 irreducible k-points): 28 s on 4 vCPUs (Intel Xeon).", "Together these used 28 vCPU-minutes."]}}